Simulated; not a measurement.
{"formula": "RbCu4F8", "space_group": "C2/m", "property": "magnetic ground state among collinear orders", "method": {"name": "r²SCAN+U (U = 3 eV on Cu)", "program": "dft", "known_error": "It can choose the wrong order, or give one to a crystal that really has none, and on three antiferromagnets of divalent Cu in our tests, r²SCAN with a U made the strongest coupling 1.3 to 1.9 times the measured one. Its competing phases and elements may have used any of our builds. Put on one zero, their energies agreed within 0.13 meV per atom in nine of ten, but about one magnetic run in fifty ended in another state."}, "notes": ["The moments are spins alone, and a site's is that within a sphere whose radius is about 0.4 of its atom's shortest bond.", "A label such as Cu1 counts that element's sites, in the structure's order."], "caution": "Some of these results are doubtful; see the notes after them.", "values": {"magnetic_order": "ferromagnetic", "kind_of_order_is_decided_in_this_method": false, "net_moment_μB_per_formula_unit": 3.0, "magnetisation_T": 0.15, "site_moments_μB": {"Cu1": 0.77, "Cu2": 0.31, "Cu3": 0.67, "F1": 0.08, "F2": 0.08, "F3": 0.06}, "spin_polarisation_at_fermi_level_percent": -100, "whole_band_gap_of_the_insulating_spin_eV": 3.68, "list_of_orders": [{"order": "parallel spins", "energy_meV_per_magnetic_atom": 0}, {"order": "spins opposed in none of the Cu1–Cu2 pairs at 2.97 Å, none of the Cu1–Cu3 pairs at 3.24 Å, all at 6.88 Å and all of the Cu1–Cu2 pairs at 6.99 Å", "energy_meV_per_magnetic_atom": 0.0}, {"order": "spins opposed in none of the Cu1–Cu2 pairs at 2.97 Å, half of the Cu1–Cu3 pairs at 3.24 Å, half at 6.88 Å and all of the Cu1–Cu2 pairs at 6.99 Å", "energy_meV_per_magnetic_atom": 0.5}, {"order": "spins opposed in all of the Cu1–Cu2 pairs at 2.97 Å, all of the Cu1–Cu3 pairs at 3.24 Å, all at 6.88 Å and all of the Cu1–Cu2 pairs at 6.99 Å", "energy_meV_per_magnetic_atom": 2.5}]}, "structure": {"cell": {"a": 11.512, "b": 5.935, "c": 7.611, "beta": 118.81}, "sites": [["Rb", "2a", 0, 0, 0], ["Cu", "2c", 0, 0, 0.5], ["Cu", "2d", 0, 0.5, 0.5], ["Cu", "4f", 0.25, 0.25, 0.5], ["F", "4i", 0.2367, 0, 0.6568], ["F", "4i", 0.2605, 0, 0.3381], ["F", "8j", 0.0208, 0.2335, 0.3433]], "relaxed_in": "r²SCAN+U (U = 3 eV on Cu)", "starting_structure": "a calculated one from the Alexandria database"}, "ground_state": {"method": "r²SCAN+U", "program": "dft", "energy_above_hull_meV_per_atom": 94}, "notes_on_the_results": {"notes": ["By their coarse meshes of k-points, the list's energies can be several meV off.", "The polarisation is averaged over about 0.1 eV, and is negative since it favours the minority spin.", "The lowest calculated mixture of competing phases rests on the fitted energy of Cu, with which that metal's compounds are usually off by 0.1 eV for each of its atoms, and seldom by over 0.3. Alloys and other metal-rich compounds of Cu are left out in r²SCAN+U, and one of them might lower the mixture.", "The magnetic order is undecided, since the lowest states are too close to rank with confidence. One of them has opposed spins and no net moment, and the values are for another.", "This is the lowest state found from 19 collinear starts. The list's distances and energies, per magnetic atom, are from rougher runs with fewer k-points, on the structure relaxed from parallel spins. With the full k-points, and relaxed only where that promised a gain, the best other state lies within 0.1 meV per magnetic atom of it. The list leaves out further states, from +0.6 up. The atoms that count as magnetic here are 3/4 of the Cu.", "The electrons with a U may settle in several states, and this is the lowest that a search found in this cell.", "The ground state's Fermi level lies less than 0.1 eV above a gap of about 1.5 eV, with 1 electron between them for every 13 atoms. It is a half-metal, with its gap in the majority spin.", "The crystal comes out as a metal with its U, which suits insulators: a U favours moments, and an order of charges or orbitals that would open a gap can be missed."]}}